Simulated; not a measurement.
{"formula": "C18H14BrN", "space_group": "P1", "property": "Bader charges", "method": {"name": "r²SCAN+rVV10, with Bader's analysis of the density", "program": "our DFT code", "known_error": "In our tests on over 100 crystals, our DFT code's and VASP's mean charges of an element differed by 0.01 e in the median, and by about 0.3 e at most, in perchlorates, where our DFT code's match a calculation with all the electrons."}, "notes": ["Sites are numbered by element in the order of the structure's list, and are given only where an element's atoms differ by 0.05 e or more.", "A Bader charge is not an oxidation state: in a salt it's usually smaller, and in an alloy it also counts how the atoms share the space.", "Our own script averages the atoms' charges, and gives any maximum of the density on a bond between two like atoms of a non-metal or metalloid to those atoms.", "The remaining notes are on the crystal's structure and ground state.", "In a crystal of molecules, the gap in r²SCAN+rVV10 was typically 35 to 45% narrower than by G₀W₀ in our tests."], "caution": "The crystal's structure or ground state is in some doubt; see the notes after the results.", "structure": {"cell": {"a": 6.891, "b": 9.01, "c": 12.026, "alpha": 79.04, "beta": 74.05, "gamma": 88.84}, "sites": [["C", "1a", 0, 0, 0], ["C", "1a", -0.0127, 0.8706, 0.9365], ["C", "1a", 0.0644, 0.0074, 0.4455], ["C", "1a", 0.0971, 0.4402, 0.8423], ["C", "1a", 0.1385, 0.2571, 0.2618], ["C", "1a", 0.1227, 0.2526, 0.6799], ["C", "1a", 0.2415, 0.0944, 0.4178], ["C", "1a", 0.1926, 0.065, 0.9887], ["C", "1a", 0.276, 0.2204, 0.3268], ["C", "1a", 0.283, 0.4216, 0.7645], ["C", "1a", 0.2937, 0.3267, 0.6849], ["C", "1a", 0.3675, 0.6845, 0.2986], ["C", "1a", 0.3822, 0.8266, 0.2273], ["C", "1a", 0.4663, 0.5552, 0.0064], ["C", "1a", 0.3909, 0.8754, 0.6675], ["C", "1a", 0.4302, 0.7835, 0.5833], ["C", "1a", 0.5359, 0.5978, 0.2995], ["C", "1a", 0.5222, 0.8831, 0.7354], ["C", "1a", 0.5701, 0.8815, 0.154], ["C", "1a", 0.6023, 0.6982, 0.5681], ["C", "1a", 0.6615, 0.4946, 0.995], ["C", "1a", 0.6785, 0.3337, 0.0598], ["C", "1a", 0.722, 0.3698, 0.9255], ["C", "1a", 0.6959, 0.7968, 0.7214], ["C", "1a", 0.7322, 0.7034, 0.6375], ["C", "1a", 0.7222, 0.6544, 0.2258], ["C", "1a", 0.742, 0.796, 0.1514], ["C", "1a", 0.8138, 0.2012, 0.2197], ["C", "1a", 0.8349, 0.307, 0.1217], ["C", "1a", 0.8275, 0.8728, 0.8776], ["C", "1a", 0.8439, 0.8025, 0.7868], ["C", "1a", 0.9232, 0.3636, 0.8419], ["C", "1a", 0.9252, 0.0441, 0.3809], ["C", "1a", 0.9389, 0.2713, 0.7589], ["C", "1a", 0.9612, 0.1684, 0.2869], ["C", "1a", 0.9443, 0.842, 0.0707], ["H", "1a", 0.0335, 0.9099, 0.5169], ["H", "1a", 0.0928, 0.5152, 0.9035], ["H", "1a", 0.067, 0.7834, 0.0985], ["H", "1a", 0.1681, 0.3565, 0.192], ["H", "1a", 0.131, 0.1826, 0.615], ["H", "1a", 0.1301, 0.8263, 0.8937], ["H", "1a", 0.3521, 0.0658, 0.4667], ["H", "1a", 0.2502, 0.8944, 0.2289], ["H", "1a", 0.4112, 0.2909, 0.307], ["H", "1a", 0.2576, 0.9434, 0.6794], ["H", "1a", 0.4165, 0.4815, 0.7662], ["H", "1a", 0.3283, 0.7784, 0.5295], ["H", "1a", 0.5363, 0.2712, 0.1024], ["H", "1a", 0.5227, 0.4886, 0.3577], ["H", "1a", 0.4914, 0.9585, 0.7981], ["H", "1a", 0.6001, 0.3259, 0.8988], ["H", "1a", 0.5782, 0.9922, 0.0985], ["H", "1a", 0.6344, 0.6269, 0.5026], ["H", "1a", 0.6765, 0.1302, 0.2528], ["H", "1a", 0.7785, 0.5751, 0.9918], ["H", "1a", 0.6916, 0.9326, 0.9109], ["H", "1a", 0.7878, 0.9748, 0.4025], ["H", "1a", 0.8051, 0.2127, 0.7557], ["H", "1a", 0.8655, 0.6353, 0.6268], ["H", "1a", 0.8546, 0.5871, 0.2258], ["H", "1a", 0.8807, 0.0803, 0.0022], ["H", "1a", 0.9724, 0.3772, 0.0852], ["H", "1a", 0.9806, 0.7411, 0.7579], ["N", "1a", 0.3042, 0.5987, 0.0174], ["N", "1a", 0.3517, 0.1143, 0.9783], ["Br", "1a", 0.1118, 0.6052, 0.3976], ["Br", "1a", 0.548, 0.2932, 0.5811]], "relaxed_in": "r²SCAN+rVV10", "starting_structure": "a measured one from the Crystallography Open Database"}, "values": {"mean_charges_e": {"C": 0.03, "H": 0.07, "N": -1.31, "Br": -0.1}, "charges_of_unlike_sites_e": {"C1": 0.05, "C2": -0.02, "C3": -0.04, "C4": -0.04, "C5": -0.04, "C6": 0.01, "C7": -0.05, "C8": 0.95, "C9": -0.04, "C10": 0.02, "C11": -0.12, "C12": -0.12, "C13": 0.02, "C14": 0.95, "C15": -0.05, "C16": -0.05, "C17": 0.0, "C18": -0.04, "C19": -0.03, "C20": -0.04, "C21": 0.05, "C22": -0.03, "C23": -0.02, "C24": -0.01, "C25": -0.06, "C26": -0.03, "C27": 0.0, "C28": -0.04, "C29": -0.05, "C30": -0.05, "C31": -0.04, "C32": 0.0, "C33": -0.05, "C34": -0.03, "C35": -0.01, "C36": -0.02, "H1": 0.05, "H2": 0.07, "H3": 0.1, "H4": 0.05, "H5": 0.08, "H6": 0.09, "H7": 0.05, "H8": 0.08, "H9": 0.04, "H10": 0.04, "H11": 0.08, "H12": 0.05, "H13": 0.09, "H14": 0.08, "H15": 0.06, "H16": 0.1, "H17": 0.07, "H18": 0.06, "H19": 0.05, "H20": 0.11, "H21": 0.06, "H22": 0.06, "H23": 0.06, "H24": 0.05, "H25": 0.07, "H26": 0.11, "H27": 0.06, "H28": 0.04}, "mean_basin_volumes_Å3": {"C": 10.9, "H": 6.4, "N": 23.3, "Br": 38.3}}, "ground_state": {"method": "r²SCAN+rVV10", "program": "our DFT code", "energy_above_hull_meV_per_atom": 265, "magnetic_order": "none"}, "notes_on_the_results": {"notes": ["The remaining notes are on the crystal's structure and ground state.", "The crystal's relaxation moved far from the starting structure.", "Its volume ends 7% smaller and its cell's b ends 8% shorter than in the measured structure from which it began. The calculation leaves out thermal and zero-point expansion."]}, "run_times": {"this_property": ["Our DFT code, r²SCAN+rVV10 single point with Bader charges (68 atoms, 60 k-points): 58 s on 16 vCPUs (AMD EPYC)."]}}